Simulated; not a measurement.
{"formula": "HfCo3Al2", "space_group": "P-3m1", "property": "altermagnetism and spin splitting", "method": {"name": "r²SCAN", "program": "dft", "known_error": "Its classing of a given order agreed with a second analysis for all 137 antiferromagnets in our tests, so it is as sure as the calculated order and structure."}, "notes": ["In the calculated order, spins are opposed in 1/3 of the Co2–Co2 pairs at 2.90 Å and in 1/3 of the Co1–Co2 pairs at 2.93 Å. An element's sites are numbered as they come in the structure. The real crystal's pattern can be another.", "The values leave out spin–orbit coupling.", "The remaining notes are on the crystal's structure and ground state.", "r²SCAN puts the magnetic metals Cr, Fe and Co too low in energy beside many of their compounds, so one that has been made can seem unstable, most of all where that element is among its competing phases.", "r²SCAN can give a metal moments that are too large, or that the real one lacks, and can choose the wrong order."], "caution": "The crystal's structure or ground state is in some doubt; see the notes after the results.", "values": {"is_altermagnet": false, "largest_spin_moment_within_a_sphere_μB": 1.07}, "structure": {"cell": {"a": 4.181, "c": 10.267}, "sites": [["Hf", "2d", "1/3", "2/3", 0.1707], ["Co", "2c", 0, 0, 0.2593], ["Co", "2d", "1/3", "2/3", 0.4214], ["Co", "2d", "1/3", "2/3", 0.9154], ["Al", "1a", 0, 0, 0], ["Al", "1b", 0, 0, 0.5], ["Al", "2d", "1/3", "2/3", 0.659]], "relaxed_in": "r²SCAN", "starting_structure": "a calculated one from the Alexandria database"}, "ground_state": {"method": "r²SCAN", "program": "dft", "energy_above_hull_meV_per_atom": 40, "magnetic_order": "antiferromagnetic"}, "notes_on_the_results": {"notes": ["It isn't an altermagnet, since a translation takes one spin's atoms to the other's, which makes the two spins' bands the same at every k-point. None of the orders that were searched is one.", "The remaining notes are on the crystal's structure and ground state.", "In its magnetic order, a distortion strains the crystal by up to 2.0% and shifts atoms by up to 0.02 Å, which is averaged out in the structure that is given."]}}